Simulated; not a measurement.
{"formula": "AuGaS2", "space_group": "Cc", "property": "spin–orbit splittings at the band edges", "method": {"name": "r²SCAN with spin–orbit coupling", "program": "dft", "known_error": "In our tests on 11 semiconductors with no atom heavier than tellurium, r²SCAN's split-off energies were typically 5% under the measured ones (in Carrier and Wei, arXiv:cond-mat/0403409), while its gaps are usually too narrow, and its spin splittings have had only one test against measurement (Sakano et al., arXiv:1205.3005)."}, "notes": ["The bands, and so the gap, were made self-consistent with spin–orbit coupling, with no atom moved.", "Coordinates of k are in the reciprocal axes of the conventional cell.", "The remaining notes are on the crystal's structure and ground state.", "The gap in r²SCAN is typically 20 to 30% too narrow, by our tests.", "With spin–orbit coupling a gap in r²SCAN is usually too narrow, so it needn't be nearer the real one than the gap without."], "caution": "The crystal's structure or ground state is in some doubt; see the notes after the results.", "structure": {"cell": {"a": 8.648, "b": 8.611, "c": 6.265, "beta": 131.18}, "sites": [["Au", "4a", 0, 0.0125, 0], ["Ga", "4a", 0.0865, 0.3797, 0.4597], ["S", "4a", 0.1691, 0.38, 0.1793], ["S", "4a", 0.2568, 0.1706, 0.7707]], "relaxed_in": "r²SCAN", "starting_structure": "a calculated one from the Alexandria database"}, "values": {"r²SCAN_gap_without_the_coupling_eV": 1.72, "r²SCAN_gap_with_the_coupling_eV": 1.57, "valence_top_at": "near k = (0.03, 1, 0.01)", "conduction_bottom_at": "near k = (0.03, 0, −0.02)", "valence_spin_splitting_meV": 17, "valence_spin_splitting_coefficient_α_eV_Å": 0.34, "conduction_spin_splitting_meV": 35, "conduction_spin_splitting_coefficient_α_eV_Å": 0.79}, "ground_state": {"method": "r²SCAN", "program": "dft", "energy_above_hull_meV_per_atom": 34, "magnetic_order": "none"}, "notes_on_the_results": {"notes": ["Without the coupling, neither edge is a threefold level that lies clear of the other bands, so no split-off energy is given.", "Spins at the valence edge: the band's two branches lie 17 meV apart. The edge lies 0.037 Å⁻¹ from the zone-boundary point k = (0, 1, 0), where time reversal makes them meet, and 4.0 meV higher than the band there. Near that point they part by 2αk, with a linear coefficient α of 0.34 eV Å along [1 0 3] and next to nothing across it. The edge's offset is partly in a direction with less splitting, and parts the levels only as 0.025 Å⁻¹ would at the largest α. The spins keep mostly to one axis, along [0 1 0]. Their component along it makes up 99% of their squared length, with each direction of k weighted by its splitting squared. Rashba's pattern makes up 58% of the spins' squared length, with the same weights.", "Spins at the conduction edge: the band's two branches lie 35 meV apart. The edge lies 0.023 Å⁻¹ from Γ, where time reversal makes them meet, and 7.9 meV lower than the band there. Near Γ they part by 2αk, with a linear coefficient α of 0.79 eV Å roughly along [1 0 −3], 0.26 along [0 1 0], and next to nothing at right angles to both. The spins mix Rashba's pattern with Dresselhaus's. Their component along any one axis makes up at most 90% of their squared length, with each direction of k weighted by its splitting squared. Rashba's pattern makes up 39% of the spins' squared length, with the same weights.", "The remaining notes are on the crystal's structure and ground state.", "Learned potentials relaxed some other structures of this formula and put them higher, and DFT didn't calculate them, so one may still be lower."]}, "run_times": {"this_property": ["r²SCAN+SOC single point with band energies (8 atoms, 60 k-points, with a search for the band edges over many further k-points): 33 s on 16 vCPUs (AMD EPYC)."]}}